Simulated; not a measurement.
{"formula": "Cs2NaAg3F12", "space_group": "R-3", "property": "refractive index and optical absorption", "method": {"name": "r²SCAN by independent particles, moved to HSE06's gap, without excitons, local fields, phonons or spin–orbit coupling", "program": "dft", "known_error": "In our tests on 54 crystals with direct gaps over 1.2 eV, it missed the refractive index measured below the gap by 3% on average, while Abbe numbers were about a quarter too high, and absorption near the edge was often only half the measured."}, "notes": ["If this gap lies between the filled and the empty d levels of Ag, excitations within that shell can absorb light far below it.", "The onsets share the error of HSE06's gap. In our one test on a compound with trivalent Cu, Ag or Au, the mixed-valent AgO, HSE06's gap was a few tenths of an eV narrower than the measured one, though it often overstates other metals' gaps between d levels.", "The remaining notes are on the crystal's structure and ground state.", "In our tests on oxides and fluorides of Cu or Ag that is beyond divalent, the gap in r²SCAN was typically 45 to 65% narrower than HSE06's, which may itself be too wide."], "values": {"refractive_index_at_long_wavelengths": 1.64, "electronic_permittivity": 2.7, "refractive_index_at_589_nm": 1.68, "refractive_index_at_589_nm_by_polarisation": {"across c": 1.64, "along c": 1.77}, "birefringence_at_long_wavelengths": 0.118, "birefringence_at_589_nm": 0.131, "abbe_number": 23, "onset_of_direct_absorption_at_1_per_μm_eV": 3.97, "onset_above_band_gap_eV": 0.11, "onset_of_direct_absorption_at_10_per_μm_eV": 4.32, "direct_absorption_at_589_nm_per_μm": 0, "efficiency_of_an_ideal_solar_cell_0.5_μm_thick_by_direct_absorption_percent": 0.0}, "structure": {"cell": {"a": 7.852, "c": 17.706}, "sites": [["Cs", "6c", 0, 0, 0.3686], ["Na", "3a", 0, 0, 0], ["Ag", "9d", 0.5, 0, 0.5], ["F", "18f", 0.0036, 0.2271, 0.9217], ["F", "18f", 0.0648, 0.8063, 0.2276]], "relaxed_in": "r²SCAN", "starting_structure": "a guess, made by putting other elements into another crystal's structure, and relaxing or resizing it with learned potentials"}, "ground_state": {"method": "r²SCAN", "program": "dft", "energy_above_hull_meV_per_atom": 4, "magnetic_order": "none"}, "notes_on_the_results": {"notes": ["Every transition is moved up by 1.64 eV, which makes the least direct gap 3.88 eV, as in HSE06. The band gap in HSE06 is 3.86 eV, and without phonons nothing is absorbed between the two.", "The transition across r²SCAN's least direct gap, at Γ, is forbidden or nearly so: its Kane energy 2|p|²/m is under 0.01 eV. The first transition at that point whose mean Kane energy is 1 eV or more lies 2.40 eV higher.", "The polarisations' onsets lie close together: their spread, from where one reaches 1 per μm to where all do, is 0.06 eV.", "Up to 11 eV, the mean ε₂, smoothed by 0.1 eV, has peaks of 0.80 at 4.4 eV, 2.3 at 5.3 eV, 9.5 at 6.4 eV and 0.14 at 7.4 eV.", "In hindsight, the test on AgO probably shows no error of HSE06's."]}, "run_times": {"this_property": ["HSE06 single point with band energies (18 atoms, 3×3×3 k-mesh, bands at 3 k-points): 43 s on 16 vCPUs (Intel Xeon).", "r²SCAN single point with independent-particle optics (18 atoms, 4×4×4 k-mesh, 148 bands, k·p interpolation between the k-points): 41 s on 4 vCPUs (AMD EPYC).", "r²SCAN single point with independent-particle optics (18 atoms, 4×4×4 k-mesh, 1 k-point for the optics, 28 empty bands): 18 s on 4 vCPUs (AMD EPYC).", "Together these used 15 vCPU-minutes."]}}